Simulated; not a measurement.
{"material": "Sr₀.₅Ca₀.₅SnO₃/SrHfO₃ on Sr₀.₅Ca₀.₅SnO₃(001)", "family": "junctions of perovskite oxides", "design": {"substrate": "Sr0.5Ca0.5SnO3", "face": "001", "first": "Sr0.5Ca0.5SnO3", "second": "SrHfO3"}, "junction": "Sr₀.₅Ca₀.₅SnO₃/SrHfO₃ on Sr₀.₅Ca₀.₅SnO₃(001)", "structure": "perovskite", "substrate": "Sr₀.₅Ca₀.₅SnO₃", "face": "(001)", "method": {"program": "dft", "version": "0.2.0 for most permittivities and relaxations of superlattices", "settings": "PAW at 520 eV. Each layer is relaxed in r²SCAN as a strained bulk crystal. Its band edges are those of a dielectric-dependent hybrid, which is PBE0 with its share of exact exchange set once to the inverse of the layer's electronic permittivity in r²SCAN. r²SCAN adds the shifts from a finer k-mesh and from spin–orbit coupling. The potentials at the atoms of an r²SCAN superlattice line up the two layers, whose middles are held while the interfaces relax, and the barriers are the mean of its two interfaces'."}, "check_against_measurements": {"summary": "The barrier for holes was compared with five measured junctions (Schafranek et al., 2011; Treske et al., 2015; Baniecki et al., 2017; Kim et al., 2019; Hoffmann et al., 2026), which are too few for a verdict. Two of the five are photoemission values that their authors think 0.3 and 0.4 eV too small, and two more junctions were left out since laboratories disagree. Its mean error was 0.58 eV in a value, more than the measured values' mean size of 0.34 eV, and 0.43 eV in a change between two junctions, which beats predicting no change (0.73 eV) only through one of the five. Two barriers calculated as 1.1 eV were measured as 0.16 and 0.30 eV, and one calculated as −0.54 eV as 0.15 eV. HSE06, which hadn't been chosen beforehand, did better on the same five, with 0.37 eV in a value and 0.16 eV in a change. The barrier for electrons did worse than predicting no change, with a mean error of 1.2 eV on six junctions, whose values were derived from valence offsets and gaps, or from tunnelling fits that their authors call underestimates (Kim et al., 2017 and 2019; Cho et al., 2021). Alloys and the gaps are unchecked.", "properties": {"barrier for holes": {"bar": "missed, with too few cases, an error in a change of 0.43 eV, against a bar of 0.35 and 0.73 for predicting no change, and an error in a value of 0.58 eV, against a bar of 0.17", "least_change_taken_as_resolved": "0.75 eV"}}, "failed": {"barrier for electrons": "an error in a change of 0.83 eV, against a bar of 0.13 and 0.27 for predicting no change"}}, "warnings": "An alloy is one small ordered cell, the interfaces are undoped, and the atoms don't vibrate. Whether a layer could be grown, or would relax its strain, separate or take another structure, is untested. Each bulk layer keeps a centre of inversion, so a ferroelectric is calculated unpolarised. The superlattice's free planes can polarise. In five junctions with a titanate, barring their moves in the plane changed the r²SCAN line-up by up to 0.05 eV. Relaxed in the DFT code's r²SCAN, eleven alloys' lattice constants lay from 0.1% below to 0.8% above the interpolated ones, so an alloy's strains can be out by that much. Two B cations in equal amounts are in rock-salt order, whose gap may be far from a random alloy's. The layers share an AO plane at one interface and a BO₂ plane at the other, and the barriers are the mean of the two. Those planes leave no charge even where the cations' valences differ, so any electron gas is left out.", "definitions": "The barrier for electrons is the second layer's conduction edge less the first's, and that for holes is the first's valence edge less the second's. Of the four methods, the last is the result, and the only one that the check against measurements speaks of. The substrate only sets the lattice in the plane. Strain is positive under tension, against a lattice that in an alloy is interpolated linearly between calculated ones.", "barriers_from_the_first_layer_into_the_second_eV": {"r²SCAN": {"electrons": 1.855, "holes": -0.106}, "HSE06": {"electrons": 2.055, "holes": -0.16}, "dielectric-dependent hybrid": {"electrons": 2.065, "holes": -0.227}, "that hybrid with spin–orbit coupling": {"electrons": 1.98, "holes": -0.279}}, "calculated_alignment": "staggered (type II)", "layers": [{"material": "Sr₀.₅Ca₀.₅SnO₃", "is_an_ordered_model_of_an_alloy": true, "strains_along_the_cell_vectors_in_the_plane_percent": [0.0, 0.0], "principal_strains_in_the_plane_percent": [0.0, 0.0], "strain_along_the_growth_percent": 0.15, "mean_bonds_A": {"Sn–O": 2.063}, "mean_B_O_B_angles_degrees": {"in the plane": 152.1, "across the plane": 151.8}, "electronic_permittivity_r2scan": 3.96, "share_of_exact_exchange": 0.252, "orbitals_of_the_edges_r2scan": {"valence": {"O 2p": 0.99, "Sr 4p": 0.006}, "conduction": {"O 2s": 0.24, "O 2p": 0.223, "Sn 5s": 0.412, "Sr 5s": 0.06, "Ca 4s": 0.057}}, "gap_eV": {"r²SCAN": 2.94, "HSE06": 3.871, "dielectric-dependent hybrid": 4.618, "that hybrid with spin–orbit coupling": 4.622}, "structure_before_relaxing_A": {"symbols": ["O", "O", "O", "O", "O", "O", "O", "O", "O", "O", "O", "O", "Sn", "Sn", "Sn", "Sn", "Sr", "Ca", "Sr", "Ca"], "cell": [[5.658, 0.0, 0.0], [0.0, 5.658, 0.0], [0.0, 0.0, 8.001]], "positions": [[1.27305, 1.55595, -0.200041], [4.10205, 1.27305, 0.200041], [1.55595, 4.38495, -0.200041], [4.38495, 4.10205, 0.200041], [0.282878, 0.0, 2.00025], [2.546122, 2.829, 2.00025], [1.27305, 1.55595, 4.200541], [4.10205, 1.27305, 3.800459], [1.55595, 4.38495, 4.200541], [4.38495, 4.10205, 3.800459], [-0.282878, 0.0, 6.00075], [3.111878, 2.829, 6.00075], [0.0, 0.0, 0.0], [2.829, 2.829, 0.0], [0.0, 0.0, 4.0005], [2.829, 2.829, 4.0005], [2.829, 0.0, 2.00025], [0.0, 2.829, 2.00025], [2.829, 0.0, 6.00075], [0.0, 2.829, 6.00075]]}, "structure_after_relaxing_A": {"symbols": ["O", "O", "O", "O", "O", "O", "O", "O", "O", "O", "O", "O", "Sn", "Sn", "Sn", "Sn", "Sr", "Ca", "Sr", "Ca"], "cell": [[5.658, 0.0, 0.0], [0.0, 5.658, 0.0], [0.0, 0.0, 8.012763]], "positions": [[1.151074, 1.674109, 7.607085], [4.004111, 1.181373, 0.293505], [1.653889, 4.476627, 7.719258], [4.506926, 3.983891, 0.405678], [0.416208, 0.239797, 2.003191], [2.303076, 2.872284, 2.003191], [1.151074, 1.674109, 4.41206], [4.004111, 1.181373, 3.712877], [1.653889, 4.476627, 4.299887], [4.506926, 3.983891, 3.600704], [5.241792, -0.239797, 6.009572], [3.354924, 2.785716, 6.009572], [0.0, 0.0, 0.0], [2.829, 2.829, 0.0], [0.0, 0.0, 4.006382], [2.829, 2.829, 4.006382], [2.864913, -0.202223, 2.003191], [-0.046225, 2.601161, 2.003191], [2.793087, 0.202223, 6.009572], [0.046225, 3.056839, 6.009572]]}}, {"material": "SrHfO₃", "is_an_ordered_model_of_an_alloy": false, "strains_along_the_cell_vectors_in_the_plane_percent": [-2.11, -2.11], "principal_strains_in_the_plane_percent": [-2.11, -2.11], "strain_along_the_growth_percent": 2.19, "mean_bonds_A": {"Hf–O": 2.067}, "mean_B_O_B_angles_degrees": {"in the plane": 153.4, "across the plane": 174.1}, "electronic_permittivity_r2scan": 4.1, "share_of_exact_exchange": 0.244, "orbitals_of_the_edges_r2scan": {"valence": {"O 2p": 0.98, "Hf 5p": 0.009, "Hf 4f": 0.01}, "conduction": {"O 2p": 0.032, "Hf 5d": 0.959, "Sr 5s": 0.005}}, "gap_eV": {"r²SCAN": 4.689, "HSE06": 5.765, "dielectric-dependent hybrid": 6.456, "that hybrid with spin–orbit coupling": 6.322}, "structure_before_relaxing_A": {"symbols": ["O", "O", "O", "O", "O", "O", "O", "O", "O", "O", "O", "O", "Hf", "Hf", "Hf", "Hf", "Sr", "Sr", "Sr", "Sr"], "cell": [[5.658, 0.0, 0.0], [0.0, 5.658, 0.0], [0.0, 0.0, 8.279299]], "positions": [[1.27305, 1.55595, -0.206986], [4.10205, 1.27305, 0.206986], [1.55595, 4.38495, -0.206986], [4.38495, 4.10205, 0.206986], [0.282895, 0.0, 2.069825], [2.546105, 2.829, 2.069825], [1.55595, 1.27305, 4.346636], [4.38495, 1.55595, 3.932663], [1.27305, 4.10205, 4.346636], [4.10205, 4.38495, 3.932663], [-0.282895, 0.0, 6.209474], [3.111895, 2.829, 6.209474], [0.0, 0.0, 0.0], [2.829, 2.829, 0.0], [0.0, 0.0, 4.13965], [2.829, 2.829, 4.13965], [2.829, 0.0, 2.069825], [0.0, 2.829, 2.069825], [2.829, 0.0, 6.209474], [0.0, 2.829, 6.209474]]}, "structure_after_relaxing_A": {"symbols": ["O", "O", "O", "O", "O", "O", "O", "O", "O", "O", "O", "O", "Hf", "Hf", "Hf", "Hf", "Sr", "Sr", "Sr", "Sr"], "cell": [[5.658, 0.0, 0.0], [0.0, 5.658, 0.0], [0.0, -0.015811, 8.35323]], "positions": [[1.083549, 1.72963, 8.286832], [3.912549, 1.083559, 0.066398], [1.745451, 4.55863, 8.286832], [4.574451, 3.912559, 0.066398], [0.106789, -0.003953, 2.088307], [2.722211, 2.825047, 2.088307], [1.745451, 1.075653, 4.243013], [4.574451, 1.737536, 4.110217], [1.083549, 3.904653, 4.243013], [3.912549, 4.566536, 4.110217], [5.551211, -0.011858, 6.264922], [2.935789, 2.817142, 6.264922], [0.0, -0.0, 0.0], [2.829, 2.829, 0.0], [0.0, -0.007906, 4.176615], [2.829, 2.821094, 4.176615], [2.806787, -0.003953, 2.088307], [0.022213, 2.825047, 2.088307], [2.851213, -0.011858, 6.264922], [-0.022213, 2.817142, 6.264922]]}}], "superlattice": {"thicknesses_A": {"Sr₀.₅Ca₀.₅SnO₃": 22.0, "SrHfO₃": 27.1}, "atoms_held": [1, 3, 6, 8, 11, 14, 17, 20, 23, 26, 29, 31, 34, 36, 39, 42, 45, 48, 51, 53, 56, 59, 63, 66, 70, 73, 76, 79, 82, 85, 89, 92, 95, 98, 102, 105, 108, 111, 115, 118], "structure_before_relaxing_A": {"symbols": ["O", "O", "O", "O", "O", "O", "O", "O", "O", "O", "O", "O", "O", "O", "O", "O", "O", "O", "O", "O", "O", "O", "O", "O", "O", "O", "O", "O", "O", "O", "O", "O", "O", "Sn", "Sn", "Sn", "Sn", "Sn", "Sn", "Sn", "Sn", "Sn", "Sn", "Sn", "Sr", "Sr", "Sr", "Ca", "Ca", "Ca", "Sr", "Sr", "Ca", "Ca", "Ca", "O", "O", "O", "O", "O", "O", "O", "O", "O", "O", "O", "O", "O", "O", "O", "O", "O", "O", "O", "O", "O", "O", "O", "O", "O", "O", "O", "O", "O", "O", "O", "O", "O", "O", "O", "O", "O", "O", "O", "Hf", "Hf", "Hf", "Hf", "Hf", "Hf", "Hf", "Hf", "Hf", "Hf", "Hf", "Hf", "Hf", "Sr", "Sr", "Sr", "Sr", "Sr", "Sr", "Sr", "Sr", "Sr", "Sr", "Sr", "Sr", "Sr"], "cell": [[5.658, 0.0, 0.0], [0.0, 5.658, 0.0], [0.0, -0.051386, 49.183096]], "positions": [[1.151074, 1.622723, 48.777418], [1.151074, 1.674109, 7.607085], [1.151074, 1.674109, 15.619848], [4.004111, 1.181373, 8.306268], [4.004111, 1.181373, 16.319031], [1.653889, 4.425241, 48.889591], [1.653889, 4.476627, 7.719258], [1.653889, 4.476627, 15.732021], [4.506926, 3.983891, 8.418441], [4.506926, 3.983891, 16.431204], [0.416208, 0.239797, 2.003191], [0.416208, 0.239797, 10.015954], [0.416208, 0.239797, 18.028717], [2.303076, 2.872284, 2.003191], [2.303076, 2.872284, 10.015954], [2.303076, 2.872284, 18.028717], [1.151074, 1.674109, 4.41206], [1.151074, 1.674109, 12.424823], [1.151074, 1.674109, 20.437586], [4.004111, 1.181373, 3.712877], [4.004111, 1.181373, 11.72564], [4.004111, 1.181373, 19.738403], [1.653889, 4.476627, 4.299887], [1.653889, 4.476627, 12.31265], [1.653889, 4.476627, 20.325413], [4.506926, 3.983891, 3.600704], [4.506926, 3.983891, 11.613467], [4.506926, 3.983891, 19.62623], [5.241792, 5.418203, 6.009572], [5.241792, 5.418203, 14.022335], [3.354924, 2.785716, 6.009572], [3.354924, 2.785716, 14.022335], [3.354924, 2.785716, 22.035098], [0.0, 0.0, -0.0], [0.0, 0.0, 8.012763], [0.0, 0.0, 16.025526], [2.829, 2.829, 8.012763], [2.829, 2.829, 16.025526], [0.0, 0.0, 4.006382], [0.0, 0.0, 12.019145], [0.0, 0.0, 20.031908], [2.829, 2.829, 4.006382], [2.829, 2.829, 12.019145], [2.829, 2.829, 20.031908], [2.864913, 5.455777, 2.003191], [2.864913, 5.455777, 10.015954], [2.864913, 5.455777, 18.028717], [5.611775, 2.601161, 2.003191], [5.611775, 2.601161, 10.015954], [5.611775, 2.601161, 18.028717], [2.793087, 0.202223, 6.009572], [2.793087, 0.202223, 14.022335], [0.046225, 3.056839, 6.009572], [0.046225, 3.056839, 14.022335], [0.046225, 3.056839, 22.035098], [1.083549, 1.741488, 24.057008], [1.083549, 1.725677, 32.410238], [1.083549, 1.709866, 40.763468], [3.912549, 1.079606, 24.189804], [3.912549, 1.063795, 32.543034], [3.912549, 1.047984, 40.896264], [3.912549, 1.083559, 0.066398], [1.745451, 4.570488, 24.057008], [1.745451, 4.554677, 32.410238], [1.745451, 4.538866, 40.763468], [4.574451, 3.908606, 24.189804], [4.574451, 3.892795, 32.543034], [4.574451, 3.876984, 40.896264], [4.574451, 3.912559, 0.066398], [0.106789, -0.007906, 26.211713], [0.106789, -0.023717, 34.564943], [0.106789, -0.039528, 42.918173], [2.722211, 2.821094, 26.211713], [2.722211, 2.805283, 34.564943], [2.722211, 2.789472, 42.918173], [1.745451, 1.0717, 28.366419], [1.745451, 1.055889, 36.719649], [1.745451, 1.040078, 45.072879], [4.574451, 1.733583, 28.233623], [4.574451, 1.717772, 36.586853], [4.574451, 1.701961, 44.940083], [1.083549, 3.9007, 28.366419], [1.083549, 3.884889, 36.719649], [1.083549, 3.869078, 45.072879], [3.912549, 4.562583, 28.233623], [3.912549, 4.546772, 36.586853], [3.912549, 4.530961, 44.940083], [5.551211, 0.0, 22.035098], [5.551211, -0.015811, 30.388328], [5.551211, -0.031622, 38.741558], [5.551211, -0.047433, 47.094788], [2.935789, 2.813189, 30.388328], [2.935789, 2.797378, 38.741558], [2.935789, 2.781567, 47.094788], [0.0, -0.003953, 24.123406], [0.0, -0.019764, 32.476636], [0.0, -0.035575, 40.829866], [2.829, 2.825047, 24.123406], [2.829, 2.809236, 32.476636], [2.829, 2.793425, 40.829866], [2.829, 2.829, 0.0], [0.0, -0.011859, 28.300021], [0.0, -0.02767, 36.653251], [0.0, -0.043481, 45.006481], [2.829, 2.817141, 28.300021], [2.829, 2.80133, 36.653251], [2.829, 2.785519, 45.006481], [2.806787, -0.007906, 26.211713], [2.806787, -0.023717, 34.564943], [2.806787, -0.039528, 42.918173], [0.022213, 2.821094, 26.211713], [0.022213, 2.805283, 34.564943], [0.022213, 2.789472, 42.918173], [2.851213, 0.0, 22.035098], [2.851213, -0.015811, 30.388328], [2.851213, -0.031622, 38.741558], [2.851213, -0.047433, 47.094788], [5.635787, 2.813189, 30.388328], [5.635787, 2.797378, 38.741558], [5.635787, 2.781567, 47.094788]]}, "structure_after_relaxing_A": {"symbols": ["O", "O", "O", "O", "O", "O", "O", "O", "O", "O", "O", "O", "O", "O", "O", "O", "O", "O", "O", "O", "O", "O", "O", "O", "O", "O", "O", "O", "O", "O", "O", "O", "O", "Sn", "Sn", "Sn", "Sn", "Sn", "Sn", "Sn", "Sn", "Sn", "Sn", "Sn", "Sr", "Sr", "Sr", "Ca", "Ca", "Ca", "Sr", "Sr", "Ca", "Ca", "Ca", "O", "O", "O", "O", "O", "O", "O", "O", "O", "O", "O", "O", "O", "O", "O", "O", "O", "O", "O", "O", "O", "O", "O", "O", "O", "O", "O", "O", "O", "O", "O", "O", "O", "O", "O", "O", "O", "O", "O", "Hf", "Hf", "Hf", "Hf", "Hf", "Hf", "Hf", "Hf", "Hf", "Hf", "Hf", "Hf", "Hf", "Sr", "Sr", "Sr", "Sr", "Sr", "Sr", "Sr", "Sr", "Sr", "Sr", "Sr", "Sr", "Sr"], "cell": [[5.658, 0.0, 0.0], [0.0, 5.658, 0.0], [0.0, -0.051386, 49.183096]], "positions": [[1.162709, 1.581371, 48.876011], [1.151074, 1.674109, 7.607085], [1.148582, 1.674275, 15.623586], [4.004111, 1.181373, 8.306268], [3.99944, 1.179049, 16.325157], [1.68756, 4.442131, 48.95103], [1.653889, 4.476627, 7.719258], [1.653003, 4.477338, 15.741546], [4.506926, 3.983891, 8.418441], [4.504672, 3.983752, 16.441343], [0.377655, 0.230513, 1.997261], [0.416208, 0.239797, 10.015954], [0.403543, 0.243183, 18.043011], [2.375883, 2.836603, 2.004892], [2.303076, 2.872284, 10.015954], [2.304805, 2.863423, 18.04112], [1.14524, 1.682386, 4.399466], [1.151074, 1.674109, 12.424823], [1.134686, 1.68232, 20.469753], [3.993863, 1.165542, 3.726099], [4.004111, 1.181373, 11.72564], [3.989223, 1.168391, 19.792085], [1.66688, 4.485372, 4.272088], [1.653889, 4.476627, 12.31265], [1.66878, 4.494121, 20.324512], [4.521672, 3.972845, 3.587499], [4.506926, 3.983891, 11.613467], [4.513115, 3.968023, 19.657076], [5.248272, 5.413027, 6.007294], [5.241792, 5.418203, 14.022335], [3.355377, 2.78968, 6.009986], [3.354924, 2.785716, 14.022335], [3.274598, 2.825281, 22.06402], [0.017349, -0.039476, -0.030972], [0.0, 0.0, 8.012763], [-0.00226, 0.000653, 16.032632], [2.829, 2.829, 8.012763], [2.827342, 2.828235, 16.031802], [-0.000367, -0.001122, 4.002439], [0.0, 0.0, 12.019145], [-0.001714, -0.00609, 20.051963], [2.839854, 2.83036, 4.008208], [2.829, 2.829, 12.019145], [2.814038, 2.823968, 20.051657], [2.870097, 5.475362, 1.975186], [2.864913, 5.455777, 10.015954], [2.864125, 5.45468, 18.049649], [5.668823, 2.609818, 1.999272], [5.611775, 2.601161, 10.015954], [5.608846, 2.603962, 18.044671], [2.79265, 0.20135, 6.003714], [2.793087, 0.202223, 14.022335], [0.047179, 3.0539, 6.008117], [0.046225, 3.056839, 14.022335], [-0.02343, 3.031688, 22.066765], [1.100395, 1.753586, 23.781437], [1.083549, 1.725677, 32.410238], [1.081108, 1.712031, 40.742797], [3.928552, 1.125557, 24.30364], [3.912549, 1.063795, 32.543034], [3.915409, 1.051648, 40.892253], [4.004238, 1.12719, 0.116718], [1.714834, 4.570298, 23.999181], [1.745451, 4.554677, 32.410238], [1.743394, 4.538277, 40.7622], [4.547509, 3.962348, 24.357424], [4.574451, 3.892795, 32.543034], [4.566288, 3.885435, 40.919652], [4.539408, 3.938509, 0.29775], [0.222432, 0.097309, 26.198559], [0.106789, -0.023717, 34.564943], [0.149497, -0.011922, 42.921479], [2.60061, 2.781261, 26.198223], [2.722211, 2.805283, 34.564943], [2.684424, 2.739014, 42.916114], [1.750966, 1.069113, 28.435135], [1.745451, 1.055889, 36.719649], [1.708303, 1.076842, 45.15659], [4.558256, 1.717502, 28.213828], [4.574451, 1.717772, 36.586853], [4.567939, 1.698765, 44.915782], [1.087584, 3.905944, 28.37401], [1.083549, 3.884889, 36.719649], [1.103364, 3.893122, 45.083344], [3.946025, 4.532055, 28.151126], [3.912549, 4.546772, 36.586853], [3.910488, 4.532723, 44.838901], [5.312668, -0.217668, 22.067452], [5.52281, -0.024259, 30.381641], [5.551211, -0.031622, 38.741558], [5.407556, -0.157183, 47.088265], [2.955172, 2.848547, 30.381843], [2.935789, 2.797378, 38.741558], [3.071573, 2.835919, 47.082145], [-0.020858, 0.034722, 24.113327], [0.0, -0.019764, 32.476636], [0.000481, -0.031262, 40.831877], [2.841395, 2.862921, 24.111322], [2.829, 2.809236, 32.476636], [2.825223, 2.793722, 40.830671], [2.816053, 2.79188, -0.029323], [0.012987, -0.007137, 28.288738], [0.0, -0.02767, 36.653251], [-0.01425, -0.044283, 45.008622], [2.819774, 2.810335, 28.28861], [2.829, 2.80133, 36.653251], [2.838751, 2.794741, 45.002998], [2.805489, -0.012879, 26.212469], [2.806787, -0.023717, 34.564943], [2.789352, -0.014873, 42.907539], [0.018443, 2.808413, 26.21775], [0.022213, 2.805283, 34.564943], [0.026652, 2.793022, 42.920254], [2.787974, 0.181517, 22.087379], [2.868308, -0.03638, 30.389392], [2.851213, -0.031622, 38.741558], [2.845339, -0.043417, 47.07714], [5.633894, 2.809938, 30.382647], [5.635787, 2.797378, 38.741558], [5.641792, 2.799391, 47.074132]]}}, "run_times": ["r²SCAN relaxation of a strained layer in the DFT code, 4 runs (20 atoms): 30 to 77 s each on 16 vCPUs (AMD EPYC, Intel Xeon).", "r²SCAN bands and permittivity of a strained layer in the DFT code, 2 runs (20 atoms): 84 to 115 s each on 16 vCPUs (AMD EPYC).", "r²SCAN, HSE06, dielectric-dependent hybrid and spin–orbit levels of a strained layer in the DFT code, 2 runs (20 atoms): 149 to 181 s each on 16 vCPUs (AMD EPYC).", "r²SCAN relaxation of the superlattice (120 atoms): 407 s on 16 vCPUs (Intel Xeon)."]}